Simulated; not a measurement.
{"formula": "Cs2Ba3(P2O7)2", "space_group": "P2_12_12_1", "property": "the gap and the moments in a hybrid functional", "method": {"name": "a hybrid functional, starting from the crystal as relaxed in r²SCAN", "program": "dft", "settings": {"hybrid": "r2SCAN0"}, "run_in": "r²SCAN0", "as_run": ["The DFT code calculated the crystal as relaxed in r²SCAN, with no atom moved, in r²SCAN0, which has 25% exact exchange at every range, with the rest of exchange and correlation from r²SCAN."], "in_general": "Bands and any moments are made self-consistent in the hybrid from the ground state's magnetic order, with atoms held and without spin–orbit coupling. The less a crystal screens, the more exact exchange it needs. In our tests against 125 nonmagnetic solids' measured gaps, HSE06 was mostly nearer where PBE0 gave under 5 eV, which averaged 0.5 too wide. PBE0 was nearer above. Beyond 6.5 eV both fell short. The DFT code gives the levels and the moments, and our own scripts find the band edges among them."}, "notes": ["The DFT code calculated the crystal as relaxed in r²SCAN, with no atom moved, in r²SCAN0, which has 25% exact exchange at every range, with the rest of exchange and correlation from r²SCAN."], "values": {"band_gap_by_r²SCAN0_in_eV": 7.66}, "structure": {"cell": {"a": 9.017, "b": 9.641, "c": 18.807}, "sites": [["Cs", "4a", 0.0825, 0.1936, 0.127], ["Cs", "4a", 0.2288, 0.6663, 0.8285], ["Ba", "4a", 0.0644, 0.0309, 0.508], ["Ba", "4a", 0.0842, 0.1464, 0.8854], ["Ba", "4a", 0.2501, 0.6671, 0.1631], ["P", "4a", 0.0197, 0.8731, 0.0109], ["P", "4a", 0.1058, 0.9564, 0.714], ["P", "4a", 0.1195, 0.9558, 0.2951], ["P", "4a", 0.2153, 0.5902, 0.4936], ["O", "4a", 0.0034, 0.4832, 0.7254], ["O", "4a", 0.0318, 0.3076, 0.5585], ["O", "4a", 0.0361, 0.4877, 0.2299], ["O", "4a", 0.0463, 0.7649, 0.0681], ["O", "4a", 0.0886, 0.8145, 0.6809], ["O", "4a", 0.1139, 0.0735, 0.6598], ["O", "4a", 0.1162, 0.7156, 0.5045], ["O", "4a", 0.1173, 0.4655, 0.458], ["O", "4a", 0.1475, 0.9936, 0.3728], ["O", "4a", 0.1451, 0.9767, 0.0012], ["O", "4a", 0.1661, 0.3898, 0.9369], ["O", "4a", 0.1761, 0.8095, 0.2803], ["O", "4a", 0.2202, 0.4657, 0.0626], ["O", "4a", 0.2284, 0.0584, 0.2499]], "relaxed_in": "r²SCAN", "starting_structure": "a measured one from the Crystallography Open Database"}, "notes_on_the_results": {"notes": ["Band gap (r²SCAN0): 7.66 eV, direct, at Γ. The valence bands are as high at the zone-boundary point k = (0, 0, 0.5), to within 0.01 eV. r²SCAN's own gap is 5.53 eV, and direct. Here k is in the reciprocal axes of the conventional cell."]}, "run_times": {"this_calculation": ["r²SCAN0 single point with band energies (92 atoms, 4 k-points, bands at 1 k-point): 3.2 min on 32 vCPUs (Intel Xeon)."]}}